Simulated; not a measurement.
{"formula": "Zr6O11", "space_group": "Pmm2", "property": "orbital make-up of the electronic states", "method": {"name": "r²SCAN, with Löwdin's projections of the states", "program": "our DFT code", "known_error": "In our tests on 61 crystals, our DFT code and VASP agreed within 0.05 eV on a centre and 1 point on a share nine times in ten, but another choice of orbitals often changes a share by 10 to 60% of itself, and typically moves a centre by 0.1 eV, or by 0.3 for an early metal's d and 0.7 for a metal's p."}, "notes": ["Our DFT code projects the states on free atoms' orbitals, made orthogonal by Löwdin's method, and our own script averages over energy, so counts and shares are approximate.", "A shell's centre is the mean energy of the middle 80% of its filled states, over all its element's atoms, and its marks are the means around their 10% and 90% points. Its count includes its share of the bonds, so a formally empty shell has one too.", "What a shell has below the lowest energy that is counted, as in the 2s bands of N, O and F, is left out, so its count can be short.", "Energies are from the valence-band top, and states are counted down to −12 eV. A shell may have gaps between its marks, so its centre is a mean and needn't be a level. Weight in a distant band can pull a mark far out, and the centre too.", "The shares of the highest filled and the lowest empty state are means over any states that are degenerate with them. Those within 0.3 eV can differ, since a flatter band nearby can outweigh that state.", "The rest of the states lies in shells that aren't named, such as most elements' outer s, or in no orbital, as between the atoms. Most metals' empty p shells aren't projected on, so their neighbours' counts and shares take in part of that weight."], "caution": "The crystal's structure or ground state is in some doubt; see the notes after the results.", "values": {"filled_shells": {"Zr 4d": {"electrons_per_atom": 1.8, "centre_eV": -6.16, "lower_mark_eV": -7.8, "upper_mark_eV": -1.8}, "O 2p": {"electrons_per_atom": 4.9, "centre_eV": -5.66, "lower_mark_eV": -7.6, "upper_mark_eV": -3.9}}, "shares_within_0.3_eV_of_the_valence_band_top_percent": {"Zr 4d": 63, "O 2p": 15, "the rest": 22}, "shares_within_0.3_eV_of_the_conduction_band_bottom_percent": {"Zr 4d": 83, "O 2p": 13, "the rest": 3}, "shares_of_the_highest_filled_state_percent": {"Zr 4d": 61, "O 2p": 18, "the rest": 20}, "shares_of_the_lowest_empty_state_percent": {"Zr 4d": 85, "O 2p": 12, "the rest": 3}}, "structure": {"cell": {"a": 3.587, "b": 3.604, "c": 15.612}, "sites": [["Zr", "1a", 0, 0, 0], ["Zr", "1a", 0, 0, 0.3313], ["Zr", "1a", 0, 0, 0.6645], ["Zr", "1d", 0.5, 0.5, 0.1665], ["Zr", "1d", 0.5, 0.5, 0.4969], ["Zr", "1d", 0.5, 0.5, 0.8319], ["O", "1b", 0, 0.5, 0.0655], ["O", "1b", 0, 0.5, 0.2337], ["O", "1b", 0, 0.5, 0.3972], ["O", "1b", 0, 0.5, 0.5641], ["O", "1b", 0, 0.5, 0.7311], ["O", "1b", 0, 0.5, 0.8984], ["O", "1c", 0.5, 0, 0.1046], ["O", "1c", 0.5, 0, 0.4311], ["O", "1c", 0.5, 0, 0.5989], ["O", "1c", 0.5, 0, 0.7669], ["O", "1c", 0.5, 0, 0.9351]], "relaxed_in": "r²SCAN", "starting_structure": "a calculated one from the Alexandria database"}, "ground_state": {"method": "r²SCAN", "program": "our DFT code", "energy_above_hull_meV_per_atom": 82, "magnetic_order": "none"}, "notes_on_the_results": {"notes": ["The remaining notes are on the crystal's structure and ground state.", "Learned potentials relaxed some other structures of this formula and put them higher, and DFT didn't calculate them, so one may still be lower.", "At its size, the gap in r²SCAN is typically 20 to 40% too narrow, by our tests, and can be under half the real one."]}, "run_times": {"this_property": ["Our DFT code, r²SCAN single point with density of states (17 atoms, 192 k-points, 960-point k-mesh for the density of states): 35 s on 16 vCPUs (AMD EPYC)."]}}